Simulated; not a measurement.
{"formula": "LaYO3", "space_group": "Pnma", "property": "barrier to an ion's migration", "of": {"ion": "O", "charge": -2, "mechanism": "vacancy", "path": "the easiest"}, "method": {"name": "r²SCAN in a supercell, on paths from nudged elastic bands in the learned potential PET-MAD", "program": "The DFT code, with UPET 0.3.1 and ASE 3.30 for the paths", "known_error": "For doubly charged ions in crystals without moments we have compared only four barriers with measurements, which plain r²SCAN missed by 0.1 to 0.3 eV, three of them too low."}, "notes": ["The barrier is the least energy, above the lowest form of one isolated vacancy, at which the hops that were found join into an endless path. The energy to make the vacancy, its binding to other defects, and zero-point motion are left out.", "The supercell has 80 atoms and repeats every 11.8 Å, with the crystal's lattice held. The vacancy is made by removing O²⁻, against a uniform background charge, so no polaron goes with it.", "The potential's own values come from structures that the learned potential PET-MAD relaxed and DFT didn't. The potential was trained on r²SCAN, and has no notion of charge.", "The limiting hop is that of DFT's path, and needn't be the one that sets the potential's own barrier.", "An element's sites are numbered in the order in which the structure lists them.", "Fixed settings of the search for hops, unless a run says otherwise: BFGS relaxes the defect's forms to 0.015 eV/Å or for 150 steps, whichever comes first. A band starts with 5 to 9 images between its ends, and has springs of 1 eV/Å² and the improved tangent. FIRE moves it to 0.3 eV/Å or for 25 steps, and then, with its top image climbing and looser limits for the others, to 0.04 eV/Å or for 80 steps. A band that passes a resting place is split there. A top image that hasn't settled is then moved on its own, by BFGS. A hop is given up if its ends relax to other places, if over 0.12 eV/Å is left on its top image, or if an atom jumps over 2.2 Å between images. In a larger cell BFGS relaxes each form and saddle to 0.01 eV/Å or for 110 steps, with a saddle kept from moving along its band. Any band still running 120 minutes into the search is stopped, and so is any relaxation at 180 minutes.", "Fixed settings of DFT's correction of a hop: it takes up to 10 quasi-Newton steps, which start from the potential's force constants and move no atom over 0.2 Å. They end once the next is predicted to change the energy by under 0.02 eV, or 0.06 after the last that is allowed, and that change is added. A saddle whose first forces reach 0.15 eV/Å (rms) is also tested by a step off it, if any step is left.", "The remaining notes are on the crystal's structure and ground state.", "The gap in r²SCAN is typically 20 to 30% too narrow, by our tests."], "caution": "Some of these results are doubtful; see the notes after them.", "structure": {"cell": {"a": 6.089, "b": 8.526, "c": 5.884}, "sites": [["La", "4c", 0.049, 0.25, 0.4843], ["Y", "4a", 0, 0, 0], ["O", "4c", 0.4405, 0.25, 0.6296], ["O", "8d", 0.1937, 0.569, 0.692]], "relaxed_in": "r²SCAN", "starting_structure": "a calculated one from the Materials Project"}, "values": {"barrier_eV": 0.45, "path_crosses_the_crystal": "in the bc plane", "hops_calculated_in_DFT": [{"between": "O1 and O2", "length_Å": 3.11, "saddle_above_the_lowest_form_eV": 0.44}, {"between": "O1 and O2", "length_Å": 3.13, "saddle_above_the_lowest_form_eV": 0.45}, {"between": "O2 and O2", "length_Å": 3.24, "saddle_above_the_lowest_form_eV": 0.47}, {"between": "O2 and O2", "length_Å": 3.12, "direction": "in the ac plane", "saddle_above_the_lowest_form_eV": 0.51}], "energy_above_the_lowest_form_eV": {"O1": 0.0, "O2": 0.15}, "neighbours_of_the_moving_ion": {"at_the_limiting_saddle": "1 Y at 2.19 Å and 2 La at 2.33 to 2.41 Å", "nearest_other_atom_there": "O at 2.96 Å", "nearest_Y_there_had_they_not_moved": "2.02 Å", "nearest_Y_when_it_is_on_its_lattice_site": "2 at 2.25 Å"}, "by_the_learned_potential_alone": {"barrier_without_size_correction_eV": 0.59, "energies_along_the_limiting_hop_without_size_correction_eV": [0.03, 0.17, 0.42, 0.41, 0.38, 0.54, 0.17, 0.07, 0.0], "limiting_hop_bows_by_Å": 0.5}}, "ground_state": {"method": "r²SCAN", "program": "dft", "energy_above_hull_meV_per_atom": 16, "magnetic_order": "none"}, "notes_on_the_results": {"notes": ["As the potential relaxes it in this supercell, without DFT, the vacancy is lowest at O2. It is 0.03 eV higher at O1.", "The barrier isn't corrected for the strain between the defect and its periodic copies, which is often worth 0.1 eV. The potential's correction, from a cell of 320 atoms (16.9 Å), wasn't applied, since the potential is too far from r²SCAN here.", "In the potential, and before any correction for the cell's size, the limiting hop has a resting place on the way, 0.15 eV below the saddle.", "On the potential's vacancy and saddle, r²SCAN found forces of 0.12 eV/Å (rms). Relaxing them in r²SCAN moved atoms by up to 0.12 Å. That took 1 step for the vacancy and 1 step for the saddle.", "The limiting hop has another hump, at 0.42 eV in the potential, which DFT didn't calculate, so the barrier may be higher.", "No barrier is given for all three directions, since the search in the learned potential failed to reach the saddle of a hop that may decide the barrier, and a second search, in PET-OMat, gave no sound path either.", "In the supercell the potential has 0.59 eV for the saddle that limits its own easiest path, and on the same structures, with no atom moved, a second potential, PET-OMat, has 0.36 eV.", "The search follows a limited number of forms and hops, and can miss a lower path. Of 13 candidate hops, 7 were followed to a saddle."]}, "run_times": {"this_property": ["The learned potential PET-MAD, relaxations and nudged elastic bands for a vacancy's hops (79 atoms, at least 7 paths, minima and saddles relaxed again with 319 atoms): 32 min on 16 vCPUs (Intel Xeon).", "The learned potential PET-MAD, finite-difference Hessian to precondition DFT's steps, 6 runs (79 atoms): 66 to 82 s each on 4 vCPUs (AMD EPYC), summing to 7.3 min.", "r²SCAN single point, 16 runs (79 atoms, 1 k-point, charged cell): 21 to 41 s each on 4 vCPUs, summing to 7.2 min.", "Together these used 9.4 vCPU-hours."]}}